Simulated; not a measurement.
{"formula": "MgPdO3", "space_group": "R3c", "property": "surface energy and band edges", "of": {"face": "(0 0 0 1)", "terminations": ["Pd, with 3 O at 0.95 Å beneath it as cut", "Mg, with 3 O at 0.83 Å beneath it as cut"]}, "method": {"name": "r²SCAN on a slab", "program": "dft"}, "notes": ["The cut breaks 13.2 Mg–O (2.11 Å) and 13.2 Pd–O (2.03 Å) bonds per nm², for the two new faces together.", "The slab's two sides differ, so its energy and stress are their means, and any pair of numbers is in the order of the terminations.", "The slab is bare and stoichiometric. A learned potential (PET-OMat) chose its cut."], "caution": "Some of these results are doubtful; see the notes after them.", "structure": {"cell": {"a": 5.121, "c": 13.665}, "sites": [["Mg", "6a", 0, 0, 0], ["Pd", "6a", 0, 0, 0.2026], ["O", "18b", 0.0372, 0.3626, 0.2724]], "relaxed_in": "r²SCAN", "starting_structure": "a calculated one from the Open Quantum Materials Database", "slab": {"atoms": 50, "thickness_A": 22.8, "surface_cell": {"a": 5.12, "b": 5.12, "gamma": 120.0}}}, "values": {"mean_surface_energy_J_per_m2": null, "ionisation_energy_eV": null, "electron_affinity_eV": null}, "ground_state": {"method": "r²SCAN", "program": "dft", "energy_above_hull_meV_per_atom": 33, "magnetic_order": "none"}, "notes_on_the_results": {"notes": ["As cut, the slab has an electric field inside, from a polar cut or from charge that passes between its sides, and it wasn't relaxed. Another termination of this face needn't have one. Such a field tilts a slab's levels, and makes its energy depend on its thickness. So its figures are unreliable, and none is given as a value.", "The remaining notes are on the crystal's structure and ground state.", "In our tests on compounds of Rh, Ir, Pd, Pt or Au with oxygen or a halogen, so narrow a gap in r²SCAN was typically 45 to 65% narrower than HSE06's, which may itself be too wide."], "on_the_method": {"known_error": "None applies, since it gives no value."}}, "run_times": {"this_property": ["The learned potential PET-OMat, first guess at the structure, which DFT may not use (10 atoms): 11 s on 4 vCPUs (Intel Xeon).", "The learned potential PET-OMat, screening and relaxations of candidate slabs, 5 runs (at most 128 atoms): from 64 s (1 face) to 8.1 min (13 faces) on 16 vCPUs (AMD EPYC), summing to 15 min.", "r²SCAN single point, 28 runs: from 12 s (30 atoms, 16 k-points, cell with vacuum) to 5.9 min (100 atoms, 60 k-points, cell with vacuum) on 16 vCPUs (AMD EPYC), summing to 35 min.", "r²SCAN single point, 7 runs: from 7 s (10 atoms, 108 k-points) to 47 s (40 atoms, 12 k-points, cell with vacuum) on 4 vCPUs (AMD EPYC), summing to 2.4 min.", "r²SCAN relaxation in a fixed cell, 11 runs (cell with vacuum): from 21 s (30 atoms, 12 k-points, 6 steps) to 2.3 min (60 atoms, 40 k-points, 6 steps) on 16 vCPUs (AMD EPYC), summing to 12 min.", "HSE06 single point with band energies (10 atoms, 196 k-points, bands at 1 k-point): 26 s on 16 vCPUs (AMD EPYC).", "r²SCAN single point with band energies, 2 runs (10 atoms, bands at 1 k-point): 6 s (4×4×4 k-mesh) and 7 s (196 k-points) on 4 vCPUs (AMD EPYC).", "r²SCAN single point with band energies, 2 runs (cell with vacuum): 72 s (60 atoms, 24 k-points, bands at 29 k-points) and 3.0 min (50 atoms, 110 k-points, bands at 38 k-points) on 16 vCPUs (AMD EPYC).", "HSE06 single point, 4 runs (cell with vacuum): from 69 s (30 atoms, 16 k-points) to 2.6 min (40 atoms, 12 k-points) on 16 vCPUs (AMD EPYC), summing to 7.0 min.", "Together these used 20 vCPU-hours.", "These runs were for 7 cuts of its faces together."]}}